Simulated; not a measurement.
{"formula": "SrCaNF", "space_group": "R3m", "property": "Pockels effect", "method": {"name": "r²SCAN perturbation theory for χ⁽²⁾, the Raman tensors, the Born charges and the vibrations at Γ, in a clamped cell at 0 K and at low optical frequency", "program": "The DFT code, with our own scripts for combining those by Veithen, Gonze and Ghosez's formula", "known_error": "In our tests on ten bulk crystals with gaps over 1.5 eV in r²SCAN, a main entry was typically 16% from the measured one and 0.6 to 1.3 times it, but three or four times off against films of AlN and GaN, and other entries were rougher."}, "notes": ["r is in Voigt's notation, with x along a and z along c. Symmetry gives the entries that aren't listed, and all change sign in the inverted crystal.", "Each largest value is over all polarisations of the light and directions of the field. The field's sense, which isn't given, is the one that makes r positive, and its parts' signs follow that.", "A field E changes the refractive index n by −n³rE/2.", "The remaining notes are on the crystal's structure and ground state.", "The gap in r²SCAN is typically 20 to 30% too narrow, by our tests."], "values": {"largest_r_pm_per_V": 5.96, "largest_n3r_pm_per_V": 52.4, "largest_n3r_over_the_permittivity_along_the_field_pm_per_V": 3.03, "of_the_largest_r": {"light_polarised": "at θ = 63° from z and φ = 30° from x", "field": "at θ = 67° from z and φ = 30° from x", "electrons_part_pm_per_V": 2.69, "ions_part_pm_per_V": 3.26, "clamped_permittivity_along_the_field": 20.3, "vibrations_that_give_most": [{"frequency_cm-1": 130, "part_pm_per_V": 2.22, "kinetic_energy": "85% on F and 11% on Sr"}, {"frequency_cm-1": 316, "part_pm_per_V": 0.85, "kinetic_energy": "89% on N"}]}, "of_the_largest_n3r_over_the_permittivity": {"light_polarised": "at θ = 76° from z and φ = 30° from x", "field": "at θ = 30° from z and φ = 30° from x", "refractive_index": 2.087, "r_pm_per_V": 4.93, "electrons_part_pm_per_V": 2.18, "ions_part_pm_per_V": 2.74, "clamped_permittivity_along_the_field": 14.8, "vibrations_that_give_most": [{"frequency_cm-1": 130, "part_pm_per_V": 1.13, "kinetic_energy": "85% on F and 11% on Sr"}, {"frequency_cm-1": 180, "part_pm_per_V": 0.83, "kinetic_energy": "81% on F and 13% on Sr"}]}, "r_pm_per_V": {"r51": -3.42, "r22": 3.41, "r13": -3.15, "r33": 0.75}, "electrons_parts_pm_per_V": {"r51": -1.72, "r22": 1.39, "r13": -1.42, "r33": 0.47}, "ions_parts_pm_per_V": {"r51": -1.71, "r22": 2.02, "r13": -1.73, "r33": 0.28}, "refractive_indices_for_light_polarised": {"across c": 2.099, "along c": 1.91}}, "structure": {"cell": {"a": 3.644, "c": 17.791}, "sites": [["Sr", "3a", 0, 0, 0], ["Ca", "3a", 0, 0, 0.4805], ["N", "3a", 0, 0, 0.7462], ["F", "3a", 0, 0, 0.2378]], "relaxed_in": "r²SCAN", "starting_structure": "a calculated one from the Open Quantum Materials Database"}, "ground_state": {"method": "r²SCAN", "program": "dft", "energy_above_hull_meV_per_atom": 21, "magnetic_order": "none"}, "notes_on_the_results": {"notes": ["The electrons' response keeps r²SCAN's own gap, which is about 2.2 eV on its k-mesh, though a mesh can miss the band edges. The cell is clamped, as above its acoustic resonances, so the part that a piezoelectric strain adds is left out.", "The product n³r is largest for about the same light and field as r."]}, "run_times": {"this_property": ["r²SCAN DFPT Raman tensors and χ⁽²⁾ with their ground state (4 atoms, 7×7×7 k-mesh, further k-points of its own for the field's response): 22 s on 16 vCPUs (AMD EPYC).", "r²SCAN DFPT Γ-point phonons, permittivity and Born charges with their ground state (4 atoms, 242 k-points, further k-points of its own for the field's response): 27 s on 4 vCPUs (Intel Xeon).", "Together these used 7.7 vCPU-minutes."]}}